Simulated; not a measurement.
{"material": "amorphous B₀.₆Hf₀.₄O₁.₇ on 4H-SiC", "family": "amorphous insulators on GaN and silicon carbide", "design": {"channel": "4H-SiC", "host": "B", "guest": "Hf", "share": 0.4, "nitrogen": 0}, "what": "one periodic stack of amorphous B₀.₆Hf₀.₄O₁.₇ and 4H-SiC(0001), with two interfaces", "formula": "Hf16B24C120H24O80Si120", "method": "Quenched from the melt with the learned potential PET-MAD, and partly relaxed in r²SCAN with the channel's inner planes held. The barriers use this stack's line-up, HSE06 edges for the channel, and dielectric-dependent PBE0 edges for the vibrating glass. The channel is two mirrored halves, whose backs are capped with hydrogen and face each other across a gap.", "check_against_measurements": {"summary": "Barriers for holes were compared with 18 photoemission values from three groups, mostly of simple oxides on GaN. A change of insulator within one group's values was 0.63 eV off, against 1.03 eV for predicting no change, but among the metal oxides alone it was hardly better than predicting no change. Barriers for electrons failed the same check (1.6 eV off, no better than no change), and oxynitrides, the interface's own dipole and the other properties are unchecked.", "properties": {"barrier for holes": {"bar": "missed, with an error in a change of 0.63 eV, where 0.5 was allowed and predicting no change gives 1.03", "least_change_taken_as_resolved": "0.65 eV"}}, "failed": {"barrier for electrons": "an error in a change of 1.63 eV, against a bar of 0.50 and 1.60 for predicting no change"}}, "known_limit": "Against 12 measured cases on GaN and SiC, ten of this method's conduction edges were within about 0.8 eV, as often high as low. MgO's was about 3 eV too low, and that of an oxide of Al and Ti 1.5 eV too high. So a change in the barrier for electrons between insulators was no better than predicting none.", "caveats": ["By our own rule, a cell is partly crystallised if its cations' strongest Bragg peak is over half a perfect crystal's. Glassy ones have 0.15 to 0.4 of it, and some lie between.", "The hybrid's gaps of these glasses can miss those of real films by about 2 eV either way. Silica's is 9.9 eV against a measured 8.9 (Afanas'ev and Stesmans, 2000), and MgO's barriers on GaN are 2.3 eV for holes and 0.1 for electrons, against a measured 1.2 and 2.8 (Supardan and colleagues, 2019)."], "quench_ps": 13.8, "partly_crystallised": false, "strongest_bragg_peak_of_the_cations": 0.206, "barriers_ev": {"electrons": 1.877, "holes": 2.873}, "r2scan_gap_at_one_k_point_ev": 2.711, "largest_force_left_ev_angstrom": 0.059, "structure_from_learned_potential": {"lattice_angstrom": [[9.228, 5.328, 0.0], [-9.228, 5.328, 0.0], [0.0, 0.0, 47.664]], "sites_fractional": [["Si", 0.0017, 0.5041, 0.5747], ["Si", 0.1638, 0.8272, 0.5741], ["Si", 0.0002, 0.9994, 0.5747], ["Si", 0.1652, 0.3314, 0.5759], ["Si", 0.3373, 0.669, 0.5742], ["Si", 0.3288, 0.1665, 0.5735], ["Si", 0.5014, 0.4987, 0.5763], ["Si", 0.6597, 0.8302, 0.5751], ["Si", 0.5022, 0.0042, 0.5726], ["Si", 0.662, 0.3341, 0.5747], ["Si", 0.8329, 0.6679, 0.5749], ["Si", 0.8271, 0.1643, 0.574], ["C", 0.169, 0.6652, 0.5608], ["C", 0.331, 0.9979, 0.5621], ["C", 0.1637, 0.1665, 0.5608], ["C", 0.3335, 0.4991, 0.5629], ["C", 0.4997, 0.8363, 0.5606], ["C", 0.4969, 0.3326, 0.5611], ["C", 0.6655, 0.6671, 0.562], ["C", 0.8302, 0.9975, 0.5626], ["C", 0.6658, 0.1701, 0.5603], ["C", 0.8322, 0.4998, 0.562], ["C", 1.0, 0.8329, 0.5616], ["C", 0.9976, 0.3329, 0.5631], ["Si", 0.1672, 0.6663, 0.5217], ["Si", 0.3327, 0.9994, 0.522], ["Si", 0.1662, 0.167, 0.5219], ["Si", 0.3334, 0.4994, 0.5227], ["Si", 0.5, 0.8338, 0.5215], ["Si", 0.4995, 0.3337, 0.522], ["Si", 0.6663, 0.6666, 0.5224], ["Si", 0.8326, 0.9991, 0.5224], ["Si", 0.6667, 0.1677, 0.5214], ["Si", 0.8329, 0.4998, 0.5223], ["Si", 0.9998, 0.8331, 0.5221], ["Si", 0.9997, 0.3334, 0.5226], ["C", 0.1667, 0.5, 0.509], ["C", 0.3333, 0.8333, 0.509], ["C", 0.1667, 1.0, 0.509], ["C", 0.3333, 0.3333, 0.509], ["C", 0.5, 0.6667, 0.509], ["C", 0.5, 0.1667, 0.509], ["C", 0.6667, 0.5, 0.509], ["C", 0.8333, 0.8333, 0.509], ["C", 0.6667, 1.0, 0.509], ["C", 0.8333, 0.3333, 0.509], ["C", 0.0, 0.6667, 0.509], ["C", 0.0, 0.1667, 0.509], ["Si", 0.1667, 0.5, 0.4693], ["Si", 0.3333, 0.8333, 0.4693], ["Si", 0.1667, 1.0, 0.4693], ["Si", 0.3333, 0.3333, 0.4693], ["Si", 0.5, 0.6667, 0.4693], ["Si", 0.5, 0.1667, 0.4693], ["Si", 0.6667, 0.5, 0.4693], ["Si", 0.8333, 0.8333, 0.4693], ["Si", 0.6667, 1.0, 0.4693], ["Si", 0.8333, 0.3333, 0.4693], ["Si", 0.0, 0.6667, 0.4693], ["Si", 0.0, 0.1667, 0.4693], ["C", 0.1667, 0.6667, 0.4561], ["C", 0.3333, 0.0, 0.4561], ["C", 0.1667, 0.1667, 0.4561], ["C", 0.3333, 0.5, 0.4561], ["C", 0.5, 0.8333, 0.4561], ["C", 0.5, 0.3333, 0.4561], ["C", 0.6667, 0.6667, 0.4561], ["C", 0.8333, 0.0, 0.4561], ["C", 0.6667, 0.1667, 0.4561], ["C", 0.8333, 0.5, 0.4561], ["C", 0.0, 0.8333, 0.4561], ["C", 0.0, 0.3333, 0.4561], ["Si", 0.1667, 0.6667, 0.4165], ["Si", 0.3333, 0.0, 0.4165], ["Si", 0.1667, 0.1667, 0.4165], ["Si", 0.3333, 0.5, 0.4165], ["Si", 0.5, 0.8333, 0.4165], ["Si", 0.5, 0.3333, 0.4165], ["Si", 0.6667, 0.6667, 0.4165], ["Si", 0.8333, 0.0, 0.4165], ["Si", 0.6667, 0.1667, 0.4165], ["Si", 0.8333, 0.5, 0.4165], ["Si", 0.0, 0.8333, 0.4165], ["Si", 0.0, 0.3333, 0.4165], ["C", 1.0, 0.5, 0.4034], ["C", 0.1667, 0.8333, 0.4034], ["C", 0.0, 0.0, 0.4034], ["C", 0.1667, 0.3333, 0.4034], ["C", 0.3333, 0.6667, 0.4034], ["C", 0.3333, 0.1667, 0.4034], ["C", 0.5, 0.5, 0.4034], ["C", 0.6667, 0.8333, 0.4034], ["C", 0.5, 1.0, 0.4034], ["C", 0.6667, 0.3333, 0.4034], ["C", 0.8333, 0.6667, 0.4034], ["C", 0.8333, 0.1667, 0.4034], ["Si", 1.0, 0.5, 0.3636], ["Si", 0.1667, 0.8333, 0.3636], ["Si", 0.0, 0.0, 0.3636], ["Si", 0.1667, 0.3333, 0.3636], ["Si", 0.3333, 0.6667, 0.3636], ["Si", 0.3333, 0.1667, 0.3636], ["Si", 0.5, 0.5, 0.3636], ["Si", 0.6667, 0.8333, 0.3636], ["Si", 0.5, 1.0, 0.3636], ["Si", 0.6667, 0.3333, 0.3636], ["Si", 0.8333, 0.6667, 0.3636], ["Si", 0.8333, 0.1667, 0.3636], ["C", 0.1667, 0.6667, 0.3504], ["C", 0.3333, 0.0, 0.3504], ["C", 0.1667, 0.1667, 0.3504], ["C", 0.3333, 0.5, 0.3504], ["C", 0.5, 0.8333, 0.3504], ["C", 0.5, 0.3333, 0.3504], ["C", 0.6667, 0.6667, 0.3504], ["C", 0.8333, 0.0, 0.3504], ["C", 0.6667, 0.1667, 0.3504], ["C", 0.8333, 0.5, 0.3504], ["C", 0.0, 0.8333, 0.3504], ["C", 0.0, 0.3333, 0.3504], ["H", 0.1667, 0.6667, 0.328], ["H", 0.3333, 0.0, 0.328], ["H", 0.1667, 0.1667, 0.328], ["H", 0.3333, 0.5, 0.328], ["H", 0.5, 0.8333, 0.328], ["H", 0.5, 0.3333, 0.328], ["H", 0.6667, 0.6667, 0.328], ["H", 0.8333, 0.0, 0.328], ["H", 0.6667, 0.1667, 0.328], ["H", 0.8333, 0.5, 0.328], ["H", 0.0, 0.8333, 0.328], ["H", 0.0, 0.3333, 0.328], ["Si", 0.0004, 0.5033, 0.9997], ["Si", 0.1644, 0.8363, 0.9992], ["Si", 0.0014, 0.004, 0.0001], ["Si", 0.1689, 0.3377, 0.9993], ["Si", 0.3365, 0.6735, 0.0013], ["Si", 0.3391, 0.1732, 0.9994], ["Si", 0.5024, 0.5086, 0.9991], ["Si", 0.6711, 0.839, 0.0023], ["Si", 0.4958, 0.9954, 0.9999], ["Si", 0.6621, 0.3343, 0.9994], ["Si", 0.8333, 0.6687, 0.9998], ["Si", 0.833, 0.1684, 0.9996], ["C", 0.1669, 0.6704, 0.0128], ["C", 0.3331, 0.0032, 0.0124], ["C", 0.1707, 0.1711, 0.0121], ["C", 0.3342, 0.5042, 0.0126], ["C", 0.502, 0.8364, 0.0148], ["C", 0.5007, 0.3399, 0.0131], ["C", 0.668, 0.6693, 0.0138], ["C", 0.8369, 0.0061, 0.0138], ["C", 0.6636, 0.1667, 0.0117], ["C", 0.8313, 0.4993, 0.0123], ["C", 0.9996, 0.8359, 0.0136], ["C", 0.0007, 0.3357, 0.013], ["Si", 0.1664, 0.6673, 0.0526], ["Si", 0.3331, 0.0006, 0.0524], ["Si", 0.1676, 0.1674, 0.0524], ["Si", 0.3334, 0.5005, 0.0526], ["Si", 0.5002, 0.834, 0.0535], ["Si", 0.5002, 0.3348, 0.0527], ["Si", 0.6668, 0.6667, 0.053], ["Si", 0.8343, 0.0013, 0.0531], ["Si", 0.666, 0.1666, 0.0523], ["Si", 0.8327, 0.4996, 0.0524], ["Si", 0.9998, 0.8337, 0.0528], ["Si", 0.0002, 0.3337, 0.0525], ["C", 0.1667, 0.5, 0.0659], ["C", 0.3333, 0.8333, 0.0659], ["C", 0.1667, 1.0, 0.0659], ["C", 0.3333, 0.3333, 0.0659], ["C", 0.5, 0.6667, 0.0659], ["C", 0.5, 0.1667, 0.0659], ["C", 0.6667, 0.5, 0.0659], ["C", 0.8333, 0.8333, 0.0659], ["C", 0.6667, 1.0, 0.0659], ["C", 0.8333, 0.3333, 0.0659], ["C", 0.0, 0.6667, 0.0659], ["C", 0.0, 0.1667, 0.0659], ["Si", 0.1667, 0.5, 0.1056], ["Si", 0.3333, 0.8333, 0.1056], ["Si", 0.1667, 1.0, 0.1056], ["Si", 0.3333, 0.3333, 0.1056], ["Si", 0.5, 0.6667, 0.1056], ["Si", 0.5, 0.1667, 0.1056], ["Si", 0.6667, 0.5, 0.1056], ["Si", 0.8333, 0.8333, 0.1056], ["Si", 0.6667, 1.0, 0.1056], ["Si", 0.8333, 0.3333, 0.1056], ["Si", 0.0, 0.6667, 0.1056], ["Si", 0.0, 0.1667, 0.1056], ["C", 0.1667, 0.6667, 0.1189], ["C", 0.3333, 0.0, 0.1189], ["C", 0.1667, 0.1667, 0.1189], ["C", 0.3333, 0.5, 0.1189], ["C", 0.5, 0.8333, 0.1189], ["C", 0.5, 0.3333, 0.1189], ["C", 0.6667, 0.6667, 0.1189], ["C", 0.8333, 0.0, 0.1189], ["C", 0.6667, 0.1667, 0.1189], ["C", 0.8333, 0.5, 0.1189], ["C", 0.0, 0.8333, 0.1189], ["C", 0.0, 0.3333, 0.1189], ["Si", 0.1667, 0.6667, 0.1585], ["Si", 0.3333, 0.0, 0.1585], ["Si", 0.1667, 0.1667, 0.1585], ["Si", 0.3333, 0.5, 0.1585], ["Si", 0.5, 0.8333, 0.1585], ["Si", 0.5, 0.3333, 0.1585], ["Si", 0.6667, 0.6667, 0.1585], ["Si", 0.8333, 0.0, 0.1585], ["Si", 0.6667, 0.1667, 0.1585], ["Si", 0.8333, 0.5, 0.1585], ["Si", 0.0, 0.8333, 0.1585], ["Si", 0.0, 0.3333, 0.1585], ["C", 1.0, 0.5, 0.1716], ["C", 0.1667, 0.8333, 0.1716], ["C", 0.0, 0.0, 0.1716], ["C", 0.1667, 0.3333, 0.1716], ["C", 0.3333, 0.6667, 0.1716], ["C", 0.3333, 0.1667, 0.1716], ["C", 0.5, 0.5, 0.1716], ["C", 0.6667, 0.8333, 0.1716], ["C", 0.5, 1.0, 0.1716], ["C", 0.6667, 0.3333, 0.1716], ["C", 0.8333, 0.6667, 0.1716], ["C", 0.8333, 0.1667, 0.1716], ["Si", 1.0, 0.5, 0.2113], ["Si", 0.1667, 0.8333, 0.2113], ["Si", 0.0, 0.0, 0.2113], ["Si", 0.1667, 0.3333, 0.2113], ["Si", 0.3333, 0.6667, 0.2113], ["Si", 0.3333, 0.1667, 0.2113], ["Si", 0.5, 0.5, 0.2113], ["Si", 0.6667, 0.8333, 0.2113], ["Si", 0.5, 1.0, 0.2113], ["Si", 0.6667, 0.3333, 0.2113], ["Si", 0.8333, 0.6667, 0.2113], ["Si", 0.8333, 0.1667, 0.2113], ["C", 0.1667, 0.6667, 0.2245], ["C", 0.3333, 0.0, 0.2245], ["C", 0.1667, 0.1667, 0.2245], ["C", 0.3333, 0.5, 0.2245], ["C", 0.5, 0.8333, 0.2245], ["C", 0.5, 0.3333, 0.2245], ["C", 0.6667, 0.6667, 0.2245], ["C", 0.8333, 0.0, 0.2245], ["C", 0.6667, 0.1667, 0.2245], ["C", 0.8333, 0.5, 0.2245], ["C", 0.0, 0.8333, 0.2245], ["C", 0.0, 0.3333, 0.2245], ["H", 0.1667, 0.6667, 0.247], ["H", 0.3333, 0.0, 0.247], ["H", 0.1667, 0.1667, 0.247], ["H", 0.3333, 0.5, 0.247], ["H", 0.5, 0.8333, 0.247], ["H", 0.5, 0.3333, 0.247], ["H", 0.6667, 0.6667, 0.247], ["H", 0.8333, 0.0, 0.247], ["H", 0.6667, 0.1667, 0.247], ["H", 0.8333, 0.5, 0.247], ["H", 0.0, 0.8333, 0.247], ["H", 0.0, 0.3333, 0.247], ["O", 0.0732, 0.9138, 0.9067], ["O", 0.6465, 0.9499, 0.7304], ["O", 0.9596, 0.202, 0.6569], ["Hf", 0.0356, 0.045, 0.8036], ["B", 0.5213, 0.951, 0.7362], ["Hf", 0.5039, 0.4995, 0.7874], ["O", 0.5555, 0.3006, 0.7313], ["O", 0.2962, 0.0979, 0.8215], ["B", 0.7164, 0.7564, 0.7997], ["O", 0.0203, 0.5347, 0.6089], ["O", 0.596, 0.7381, 0.7848], ["O", 0.895, 0.1209, 0.7849], ["B", 0.4919, 0.7637, 0.623], ["B", 0.5135, 0.3595, 0.8986], ["O", 0.0661, 0.9474, 0.8383], ["O", 0.3596, 0.6995, 0.9668], ["O", 0.5279, 0.0326, 0.6078], ["Hf", 0.0294, 0.8002, 0.8728], ["O", 0.1272, 0.0386, 0.7692], ["O", 0.37, 0.1951, 0.9645], ["O", 0.9268, 0.7381, 0.7363], ["O", 0.7585, 0.3148, 0.8598], ["O", 0.5387, 0.3341, 0.6613], ["O", 0.6752, 0.8469, 0.9685], ["B", 0.7729, 0.9987, 0.7167], ["O", 0.4996, 0.0627, 0.7293], ["O", 0.4807, 0.8177, 0.9274], ["B", 0.2151, 0.9918, 0.8408], ["B", 0.9698, 0.5588, 0.6709], ["B", 0.9096, 0.0741, 0.6727], ["O", 0.644, 0.329, 0.6089], ["O", 0.0085, 0.005, 0.6086], ["O", 0.9783, 0.6676, 0.6926], ["Hf", 0.5731, 0.7024, 0.94], ["O", 0.1655, 0.3425, 0.9648], ["O", 0.8385, 0.1765, 0.9652], ["B", 0.0845, 0.6676, 0.6221], ["Hf", 0.4497, 0.1519, 0.6369], ["B", 0.5849, 0.9342, 0.8365], ["O", 0.524, 0.4149, 0.875], ["O", 0.6324, 0.3239, 0.9645], ["O", 0.0041, 0.0043, 0.9659], ["B", 0.1266, 0.6246, 0.8333], ["Hf", 0.2065, 0.8383, 0.6825], ["B", 0.4343, 0.8348, 0.9525], ["O", 0.468, 0.3112, 0.8002], ["O", 0.221, 0.6677, 0.8111], ["O", 0.3118, 0.972, 0.653], ["O", 0.8378, 0.6729, 0.966], ["O", 0.004, 0.3894, 0.792], ["O", 0.5045, 0.6895, 0.6931], ["O", 0.8302, 0.4692, 0.6574], ["O", 0.9834, 0.0057, 0.6692], ["Hf", 0.1102, 0.1554, 0.637], ["Hf", 0.5793, 0.629, 0.8533], ["O", 0.3275, 0.5234, 0.7798], ["O", 0.802, 0.7428, 0.8721], ["B", 0.5313, 0.5899, 0.6805], ["O", 0.7882, 0.7892, 0.9228], ["O", 0.1249, 0.2405, 0.8205], ["O", 0.4181, 0.4473, 0.6834], ["O", 0.6249, 0.8203, 0.6092], ["Hf", 0.4126, 0.7548, 0.787], ["Hf", 0.9997, 0.3383, 0.9456], ["O", 0.1585, 0.3159, 0.6098], ["B", 0.4409, 0.2022, 0.8182], ["Hf", 0.8311, 0.2848, 0.6747], ["Hf", 0.039, 0.9488, 0.734], ["B", 0.4141, 0.3353, 0.6696], ["O", 0.1265, 0.5092, 0.849], ["O", 0.5844, 0.6629, 0.8965], ["O", 0.6789, 0.6281, 0.8153], ["O", 0.6532, 0.1516, 0.6474], ["O", 0.9597, 0.6168, 0.8959], ["Hf", 0.688, 0.5186, 0.6354], ["Hf", 0.9945, 0.8442, 0.9441], ["O", 0.3195, 0.1598, 0.6076], ["O", 0.0122, 0.4644, 0.6825], ["O", 0.99, 0.3561, 0.905], ["O", 0.5218, 0.4999, 0.61], ["O", 0.0817, 0.6726, 0.6509], ["B", 0.6669, 0.1109, 0.6212], ["O", 0.7894, 0.0495, 0.6886], ["O", 0.7228, 0.2439, 0.7094], ["O", 0.154, 0.8368, 0.9652], ["O", 0.246, 0.9212, 0.86], ["O", 0.4754, 0.9649, 0.9655], ["O", 0.6026, 0.5189, 0.7517], ["O", 0.5103, 0.9198, 0.8124], ["O", 0.2927, 0.2173, 0.6598], ["B", 0.8851, 0.6398, 0.7155], ["O", 0.5468, 0.1944, 0.8322], ["O", 0.3622, 0.6882, 0.6085], ["O", 0.8483, 0.8648, 0.7985], ["O", 0.6594, 0.0653, 0.8501], ["O", 0.5063, 0.5268, 0.9647], ["B", 0.5012, 0.2738, 0.9521], ["O", 0.0, 0.4982, 0.9653], ["Hf", 0.9474, 0.4555, 0.8753], ["B", 0.6407, 0.4483, 0.7332], ["B", 0.943, 0.2541, 0.7883], ["O", 0.794, 0.1496, 0.6083], ["O", 0.4035, 0.514, 0.8307], ["B", 0.5968, 0.2039, 0.723], ["O", 0.3605, 0.7975, 0.6912], ["O", 0.5027, 0.3026, 0.9226], ["O", 0.1523, 0.7979, 0.6081], ["O", 0.4885, 0.7931, 0.6503], ["O", 0.1883, 0.9682, 0.7083], ["O", 0.7562, 0.5146, 0.715], ["O", 0.8321, 0.6618, 0.6089], ["B", 0.4494, 0.76, 0.6782], ["B", 0.6531, 0.1909, 0.8474], ["O", 0.8894, 0.0013, 0.7277], ["Hf", 0.2019, 0.4423, 0.8155], ["B", 0.7372, 0.7387, 0.897], ["O", 0.6488, 0.6255, 0.6647], ["O", 0.4158, 0.8409, 0.7516], ["O", 0.593, 0.8155, 0.8461], ["O", 0.0206, 0.6481, 0.8417]]}, "structure_after_r2scan": {"lattice_angstrom": [[9.228, 5.328, 0.0], [-9.228, 5.328, 0.0], [0.0, 0.0, 47.664]], "sites_fractional": [["Si", 0.0017, 0.5028, 0.5745], ["Si", 0.1637, 0.8262, 0.5741], ["Si", 0.9993, 0.9976, 0.5744], ["Si", 0.1642, 0.3298, 0.5764], ["Si", 0.3368, 0.6674, 0.5743], ["Si", 0.3276, 0.1645, 0.5738], ["Si", 0.5018, 0.4974, 0.5767], ["Si", 0.6599, 0.829, 0.575], ["Si", 0.5021, 0.0021, 0.5725], ["Si", 0.6621, 0.3321, 0.5747], ["Si", 0.8332, 0.6666, 0.5751], ["Si", 0.8277, 0.1631, 0.574], ["C", 0.1692, 0.6645, 0.5608], ["C", 0.3311, 0.9971, 0.5624], ["C", 0.1637, 0.1655, 0.561], ["C", 0.3333, 0.4976, 0.5633], ["C", 0.4993, 0.8347, 0.5606], ["C", 0.4963, 0.3307, 0.5615], ["C", 0.6656, 0.6658, 0.5622], ["C", 0.8299, 0.9965, 0.5625], ["C", 0.6661, 0.1685, 0.5604], ["C", 0.832, 0.4985, 0.5621], ["C", 0.9997, 0.8314, 0.5616], ["C", 0.9976, 0.3319, 0.5632], ["Si", 0.1673, 0.6662, 0.5217], ["Si", 0.3327, 0.9992, 0.5221], ["Si", 0.1664, 0.1669, 0.522], ["Si", 0.3334, 0.499, 0.5229], ["Si", 0.4999, 0.8335, 0.5216], ["Si", 0.4992, 0.3333, 0.5222], ["Si", 0.6664, 0.6664, 0.5225], ["Si", 0.8324, 0.9988, 0.5224], ["Si", 0.6668, 0.1675, 0.5214], ["Si", 0.8328, 0.4995, 0.5223], ["Si", 0.9997, 0.8328, 0.5221], ["Si", 0.9996, 0.3331, 0.5226], ["C", 0.1667, 0.5, 0.509], ["C", 0.3333, 0.8333, 0.509], ["C", 0.1667, 1.0, 0.509], ["C", 0.3333, 0.3333, 0.509], ["C", 0.5, 0.6667, 0.509], ["C", 0.5, 0.1667, 0.509], ["C", 0.6667, 0.5, 0.509], ["C", 0.8333, 0.8333, 0.509], ["C", 0.6667, 1.0, 0.509], ["C", 0.8333, 0.3333, 0.509], ["C", 0.0, 0.6667, 0.509], ["C", 0.0, 0.1667, 0.509], ["Si", 0.1667, 0.5, 0.4693], ["Si", 0.3333, 0.8333, 0.4693], ["Si", 0.1667, 1.0, 0.4693], ["Si", 0.3333, 0.3333, 0.4693], ["Si", 0.5, 0.6667, 0.4693], ["Si", 0.5, 0.1667, 0.4693], ["Si", 0.6667, 0.5, 0.4693], ["Si", 0.8333, 0.8333, 0.4693], ["Si", 0.6667, 1.0, 0.4693], ["Si", 0.8333, 0.3333, 0.4693], ["Si", 0.0, 0.6667, 0.4693], ["Si", 0.0, 0.1667, 0.4693], ["C", 0.1667, 0.6667, 0.4561], ["C", 0.3333, 0.0, 0.4561], ["C", 0.1667, 0.1667, 0.4561], ["C", 0.3333, 0.5, 0.4561], ["C", 0.5, 0.8333, 0.4561], ["C", 0.5, 0.3333, 0.4561], ["C", 0.6667, 0.6667, 0.4561], ["C", 0.8333, 0.0, 0.4561], ["C", 0.6667, 0.1667, 0.4561], ["C", 0.8333, 0.5, 0.4561], ["C", 0.0, 0.8333, 0.4561], ["C", 0.0, 0.3333, 0.4561], ["Si", 0.1667, 0.6667, 0.4165], ["Si", 0.3333, 0.0, 0.4165], ["Si", 0.1667, 0.1667, 0.4165], ["Si", 0.3333, 0.5, 0.4165], ["Si", 0.5, 0.8333, 0.4165], ["Si", 0.5, 0.3333, 0.4165], ["Si", 0.6667, 0.6667, 0.4165], ["Si", 0.8333, 0.0, 0.4165], ["Si", 0.6667, 0.1667, 0.4165], ["Si", 0.8333, 0.5, 0.4165], ["Si", 0.0, 0.8333, 0.4165], ["Si", 0.0, 0.3333, 0.4165], ["C", 1.0, 0.5, 0.4034], ["C", 0.1667, 0.8333, 0.4034], ["C", 0.0, 0.0, 0.4034], ["C", 0.1667, 0.3333, 0.4034], ["C", 0.3333, 0.6667, 0.4034], ["C", 0.3333, 0.1667, 0.4034], ["C", 0.5, 0.5, 0.4034], ["C", 0.6667, 0.8333, 0.4034], ["C", 0.5, 1.0, 0.4034], ["C", 0.6667, 0.3333, 0.4034], ["C", 0.8333, 0.6667, 0.4034], ["C", 0.8333, 0.1667, 0.4034], ["Si", 1.0, 0.5, 0.3636], ["Si", 0.1667, 0.8333, 0.3636], ["Si", 0.0, 0.0, 0.3636], ["Si", 0.1667, 0.3333, 0.3636], ["Si", 0.3333, 0.6667, 0.3636], ["Si", 0.3333, 0.1667, 0.3636], ["Si", 0.5, 0.5, 0.3636], ["Si", 0.6667, 0.8333, 0.3636], ["Si", 0.5, 1.0, 0.3636], ["Si", 0.6667, 0.3333, 0.3636], ["Si", 0.8333, 0.6667, 0.3636], ["Si", 0.8333, 0.1667, 0.3636], ["C", 0.1667, 0.6667, 0.3504], ["C", 0.3333, 0.0, 0.3504], ["C", 0.1667, 0.1667, 0.3504], ["C", 0.3333, 0.5, 0.3504], ["C", 0.5, 0.8333, 0.3504], ["C", 0.5, 0.3333, 0.3504], ["C", 0.6667, 0.6667, 0.3504], ["C", 0.8333, 0.0, 0.3504], ["C", 0.6667, 0.1667, 0.3504], ["C", 0.8333, 0.5, 0.3504], ["C", 0.0, 0.8333, 0.3504], ["C", 0.0, 0.3333, 0.3504], ["H", 0.1667, 0.6667, 0.328], ["H", 0.3333, 0.0, 0.328], ["H", 0.1667, 0.1667, 0.328], ["H", 0.3333, 0.5, 0.328], ["H", 0.5, 0.8333, 0.328], ["H", 0.5, 0.3333, 0.328], ["H", 0.6667, 0.6667, 0.328], ["H", 0.8333, 0.0, 0.328], ["H", 0.6667, 0.1667, 0.328], ["H", 0.8333, 0.5, 0.328], ["H", 0.0, 0.8333, 0.328], ["H", 0.0, 0.3333, 0.328], ["Si", 0.0008, 0.5007, 0.9996], ["Si", 0.165, 0.8341, 0.9999], ["Si", 0.0017, 0.0026, 0.0003], ["Si", 0.1693, 0.3352, 0.9999], ["Si", 0.3366, 0.6712, 0.0012], ["Si", 0.3388, 0.17, 0.0002], ["Si", 0.5025, 0.5063, 0.9993], ["Si", 0.6713, 0.8362, 0.0023], ["Si", 0.4963, 0.993, 0.0], ["Si", 0.6626, 0.3316, 0.0], ["Si", 0.8332, 0.6663, 0.0003], ["Si", 0.8327, 0.1659, 0.0001], ["C", 0.1672, 0.6679, 0.0128], ["C", 0.3338, 0.0008, 0.0127], ["C", 0.1709, 0.1689, 0.0124], ["C", 0.3344, 0.5024, 0.0127], ["C", 0.5026, 0.8342, 0.0147], ["C", 0.501, 0.338, 0.0133], ["C", 0.6682, 0.6673, 0.0139], ["C", 0.8366, 0.0036, 0.0138], ["C", 0.6637, 0.1644, 0.012], ["C", 0.832, 0.4976, 0.0123], ["C", 0.9996, 0.8343, 0.0137], ["C", 0.0008, 0.3337, 0.0132], ["Si", 0.1665, 0.6666, 0.0526], ["Si", 0.3332, 0.0, 0.0526], ["Si", 0.1675, 0.1669, 0.0525], ["Si", 0.3336, 0.5004, 0.0526], ["Si", 0.5004, 0.8336, 0.0535], ["Si", 0.5002, 0.3347, 0.0528], ["Si", 0.6668, 0.6663, 0.053], ["Si", 0.8342, 0.0008, 0.0531], ["Si", 0.6659, 0.1659, 0.0524], ["Si", 0.8328, 0.4992, 0.0524], ["Si", 0.9997, 0.8335, 0.0529], ["Si", 0.0001, 0.3333, 0.0526], ["C", 0.1667, 0.5, 0.0659], ["C", 0.3333, 0.8333, 0.0659], ["C", 0.1667, 1.0, 0.0659], ["C", 0.3333, 0.3333, 0.0659], ["C", 0.5, 0.6667, 0.0659], ["C", 0.5, 0.1667, 0.0659], ["C", 0.6667, 0.5, 0.0659], ["C", 0.8333, 0.8333, 0.0659], ["C", 0.6667, 1.0, 0.0659], ["C", 0.8333, 0.3333, 0.0659], ["C", 0.0, 0.6667, 0.0659], ["C", 0.0, 0.1667, 0.0659], ["Si", 0.1667, 0.5, 0.1056], ["Si", 0.3333, 0.8333, 0.1056], ["Si", 0.1667, 1.0, 0.1056], ["Si", 0.3333, 0.3333, 0.1056], ["Si", 0.5, 0.6667, 0.1056], ["Si", 0.5, 0.1667, 0.1056], ["Si", 0.6667, 0.5, 0.1056], ["Si", 0.8333, 0.8333, 0.1056], ["Si", 0.6667, 1.0, 0.1056], ["Si", 0.8333, 0.3333, 0.1056], ["Si", 0.0, 0.6667, 0.1056], ["Si", 0.0, 0.1667, 0.1056], ["C", 0.1667, 0.6667, 0.1189], ["C", 0.3333, 0.0, 0.1189], ["C", 0.1667, 0.1667, 0.1189], ["C", 0.3333, 0.5, 0.1189], ["C", 0.5, 0.8333, 0.1189], ["C", 0.5, 0.3333, 0.1189], ["C", 0.6667, 0.6667, 0.1189], ["C", 0.8333, 0.0, 0.1189], ["C", 0.6667, 0.1667, 0.1189], ["C", 0.8333, 0.5, 0.1189], ["C", 0.0, 0.8333, 0.1189], ["C", 0.0, 0.3333, 0.1189], ["Si", 0.1667, 0.6667, 0.1585], ["Si", 0.3333, 0.0, 0.1585], ["Si", 0.1667, 0.1667, 0.1585], ["Si", 0.3333, 0.5, 0.1585], ["Si", 0.5, 0.8333, 0.1585], ["Si", 0.5, 0.3333, 0.1585], ["Si", 0.6667, 0.6667, 0.1585], ["Si", 0.8333, 0.0, 0.1585], ["Si", 0.6667, 0.1667, 0.1585], ["Si", 0.8333, 0.5, 0.1585], ["Si", 0.0, 0.8333, 0.1585], ["Si", 0.0, 0.3333, 0.1585], ["C", 1.0, 0.5, 0.1716], ["C", 0.1667, 0.8333, 0.1716], ["C", 0.0, 0.0, 0.1716], ["C", 0.1667, 0.3333, 0.1716], ["C", 0.3333, 0.6667, 0.1716], ["C", 0.3333, 0.1667, 0.1716], ["C", 0.5, 0.5, 0.1716], ["C", 0.6667, 0.8333, 0.1716], ["C", 0.5, 1.0, 0.1716], ["C", 0.6667, 0.3333, 0.1716], ["C", 0.8333, 0.6667, 0.1716], ["C", 0.8333, 0.1667, 0.1716], ["Si", 1.0, 0.5, 0.2113], ["Si", 0.1667, 0.8333, 0.2113], ["Si", 0.0, 0.0, 0.2113], ["Si", 0.1667, 0.3333, 0.2113], ["Si", 0.3333, 0.6667, 0.2113], ["Si", 0.3333, 0.1667, 0.2113], ["Si", 0.5, 0.5, 0.2113], ["Si", 0.6667, 0.8333, 0.2113], ["Si", 0.5, 1.0, 0.2113], ["Si", 0.6667, 0.3333, 0.2113], ["Si", 0.8333, 0.6667, 0.2113], ["Si", 0.8333, 0.1667, 0.2113], ["C", 0.1667, 0.6667, 0.2245], ["C", 0.3333, 0.0, 0.2245], ["C", 0.1667, 0.1667, 0.2245], ["C", 0.3333, 0.5, 0.2245], ["C", 0.5, 0.8333, 0.2245], ["C", 0.5, 0.3333, 0.2245], ["C", 0.6667, 0.6667, 0.2245], ["C", 0.8333, 0.0, 0.2245], ["C", 0.6667, 0.1667, 0.2245], ["C", 0.8333, 0.5, 0.2245], ["C", 0.0, 0.8333, 0.2245], ["C", 0.0, 0.3333, 0.2245], ["H", 0.1667, 0.6667, 0.247], ["H", 0.3333, 0.0, 0.247], ["H", 0.1667, 0.1667, 0.247], ["H", 0.3333, 0.5, 0.247], ["H", 0.5, 0.8333, 0.247], ["H", 0.5, 0.3333, 0.247], ["H", 0.6667, 0.6667, 0.247], ["H", 0.8333, 0.0, 0.247], ["H", 0.6667, 0.1667, 0.247], ["H", 0.8333, 0.5, 0.247], ["H", 0.0, 0.8333, 0.247], ["H", 0.0, 0.3333, 0.247], ["O", 0.0757, 0.8693, 0.9077], ["O", 0.675, 0.9142, 0.7327], ["O", 0.9562, 0.1754, 0.6589], ["Hf", 0.0448, 0.9989, 0.8071], ["B", 0.5473, 0.9112, 0.7372], ["Hf", 0.5222, 0.447, 0.7898], ["O", 0.5769, 0.2604, 0.7312], ["O", 0.3019, 0.0497, 0.8241], ["B", 0.7372, 0.7062, 0.7997], ["O", 0.022, 0.533, 0.6087], ["O", 0.6131, 0.6872, 0.7863], ["O", 0.8902, 0.0661, 0.7935], ["B", 0.4924, 0.7579, 0.6229], ["B", 0.5366, 0.3288, 0.8993], ["O", 0.072, 0.8963, 0.8407], ["O", 0.3603, 0.696, 0.9666], ["O", 0.5282, 0.0287, 0.608], ["Hf", 0.0346, 0.7507, 0.8752], ["O", 0.1437, 0.015, 0.7725], ["O", 0.3694, 0.1858, 0.9653], ["O", 0.9272, 0.7141, 0.7372], ["O", 0.7763, 0.2653, 0.8574], ["O", 0.546, 0.3271, 0.6619], ["O", 0.6766, 0.8395, 0.9684], ["B", 0.795, 0.9684, 0.7163], ["O", 0.5275, 0.0252, 0.7313], ["O", 0.4856, 0.8135, 0.9273], ["B", 0.222, 0.9413, 0.8433], ["B", 0.9772, 0.5511, 0.6699], ["B", 0.9131, 0.0389, 0.6718], ["O", 0.6445, 0.3245, 0.6092], ["O", 0.0064, 0.0007, 0.6082], ["O", 0.9862, 0.6539, 0.6932], ["Hf", 0.5769, 0.6975, 0.9397], ["O", 0.1658, 0.337, 0.9654], ["O", 0.8379, 0.1715, 0.9657], ["B", 0.0868, 0.6661, 0.6216], ["Hf", 0.4521, 0.1481, 0.6367], ["B", 0.6018, 0.8854, 0.8354], ["O", 0.5673, 0.3854, 0.8756], ["O", 0.6328, 0.316, 0.9651], ["O", 0.0058, 0.0029, 0.966], ["B", 0.1505, 0.582, 0.8343], ["Hf", 0.2111, 0.8293, 0.6824], ["B", 0.4379, 0.8311, 0.9525], ["O", 0.4869, 0.2589, 0.803], ["O", 0.2431, 0.6208, 0.8118], ["O", 0.3214, 0.9715, 0.6545], ["O", 0.8376, 0.6693, 0.9663], ["O", 0.0183, 0.3386, 0.7958], ["O", 0.5043, 0.6766, 0.6938], ["O", 0.8363, 0.4629, 0.6569], ["O", 0.0011, 0.9875, 0.6662], ["Hf", 0.1199, 0.1489, 0.636], ["Hf", 0.5992, 0.5852, 0.8544], ["O", 0.3459, 0.4707, 0.782], ["O", 0.8133, 0.7087, 0.8743], ["B", 0.5371, 0.5793, 0.6822], ["O", 0.7927, 0.7887, 0.922], ["O", 0.1337, 0.1935, 0.8247], ["O", 0.4298, 0.4356, 0.6871], ["O", 0.6253, 0.8182, 0.6092], ["Hf", 0.4309, 0.7044, 0.7864], ["Hf", 0.0007, 0.3293, 0.9463], ["O", 0.1554, 0.3123, 0.6103], ["B", 0.4492, 0.1476, 0.8212], ["Hf", 0.843, 0.2772, 0.6724], ["Hf", 0.0498, 0.9262, 0.7374], ["B", 0.4226, 0.3276, 0.6712], ["O", 0.153, 0.4697, 0.8509], ["O", 0.5905, 0.6296, 0.8973], ["O", 0.7008, 0.5819, 0.8168], ["O", 0.6548, 0.1443, 0.6476], ["O", 0.9521, 0.5598, 0.8949], ["Hf", 0.691, 0.5139, 0.6352], ["Hf", 0.9944, 0.8388, 0.9455], ["O", 0.3149, 0.1549, 0.6084], ["O", 0.0232, 0.4562, 0.6802], ["O", 0.0008, 0.3226, 0.9052], ["O", 0.5237, 0.4975, 0.6106], ["O", 0.0857, 0.6697, 0.6505], ["B", 0.6672, 0.1063, 0.6211], ["O", 0.7883, 0.9834, 0.6877], ["O", 0.7426, 0.2054, 0.7078], ["O", 0.1538, 0.8332, 0.966], ["O", 0.2534, 0.8723, 0.8626], ["O", 0.4775, 0.9607, 0.9656], ["O", 0.6216, 0.4706, 0.7543], ["O", 0.5258, 0.8704, 0.8115], ["O", 0.2995, 0.2147, 0.6608], ["B", 0.8947, 0.6171, 0.7164], ["O", 0.5438, 0.1281, 0.8367], ["O", 0.3619, 0.686, 0.6086], ["O", 0.8707, 0.8111, 0.7963], ["O", 0.6803, 0.0162, 0.8488], ["O", 0.5088, 0.5244, 0.9648], ["B", 0.5007, 0.2574, 0.953], ["O", 0.001, 0.4921, 0.9652], ["Hf", 0.9607, 0.4112, 0.8737], ["B", 0.6603, 0.4076, 0.7341], ["B", 0.9486, 0.2019, 0.7944], ["O", 0.7957, 0.1485, 0.6085], ["O", 0.4218, 0.4577, 0.8329], ["B", 0.6194, 0.1644, 0.7228], ["O", 0.3615, 0.7847, 0.6912], ["O", 0.4993, 0.2681, 0.923], ["O", 0.1533, 0.7976, 0.6082], ["O", 0.4905, 0.7785, 0.6507], ["O", 0.1976, 0.9495, 0.7114], ["O", 0.7767, 0.4811, 0.7164], ["O", 0.834, 0.6595, 0.6093], ["B", 0.4512, 0.7468, 0.6783], ["B", 0.667, 0.1382, 0.8472], ["O", 0.926, 0.0061, 0.7278], ["Hf", 0.2218, 0.3952, 0.8178], ["B", 0.7435, 0.7159, 0.8979], ["O", 0.6545, 0.6154, 0.6663], ["O", 0.4391, 0.7959, 0.7515], ["O", 0.6067, 0.7666, 0.8454], ["O", 0.044, 0.6055, 0.8423]]}, "definitions": "The barrier for holes is the channel's valence edge less the insulator's, and that for electrons is the insulator's conduction edge less the channel's. By our own rule, the glass's valence edge passes over one filled level for every 20 anions, which in oxides usually puts it 0.2 to 0.7 eV under the highest, and with nitrogen can put it further. Its conduction edge passes over up to as many empty levels that are spread over fewer than ten atoms.", "run_times": ["r²SCAN and HSE06 on the channel's crystal (8 atoms): 8 s on 16 vCPUs (Intel Xeon).", "melt, quench and vibrations of the glass with PET-MAD, 6 runs (116 atoms): 936 to 1,379 s each on 4 vCPUs (Intel Xeon).", "r²SCAN relaxation of the glass in the DFT code, 6 runs (116 atoms): 225 to 926 s each on 16 vCPUs (AMD EPYC).", "levels of the glass in the DFT code, once with HSE06 and twice with dielectric-dependent PBE0, 6 runs (116 atoms): 407 to 708 s each on 16 vCPUs (AMD EPYC, Intel Xeon).", "melt and quench of the insulator on the channel with PET-MAD, 10 runs (288 atoms): 691 to 1,654 s each on 16 vCPUs (AMD EPYC, Intel Xeon).", "r²SCAN relaxation of the stack in the DFT code, 10 runs (384 atoms): 227 to 401 s each on 16 vCPUs (Intel Xeon)."]}